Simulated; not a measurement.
{"formula": "Rb2AlNp3O12", "space_group": "C2/m", "property": "Bader charges", "method": {"name": "r²SCAN+U (U = 1 eV on Np), with Bader's analysis of the density", "program": "our DFT code", "known_error": "In our tests on over 100 crystals, our DFT code's and VASP's mean charges of an element differed by 0.01 e in the median, and by about 0.3 e at most, in perchlorates, where our DFT code's match a calculation with all the electrons."}, "notes": ["Sites are numbered by element in the order of the structure's list, and are given only where an element's atoms differ by 0.05 e or more.", "A Bader charge is not an oxidation state: in a salt it's usually smaller, and in an alloy it also counts how the atoms share the space.", "Our own script averages the atoms' charges, and gives any maximum of the density on a bond between two like atoms of a non-metal or metalloid to those atoms.", "The values leave out spin–orbit coupling.", "The remaining notes are on the crystal's structure and ground state.", "The ground state's moments on neptunium are the spins alone, without the orbital moments that spin–orbit coupling brings. The real moments on neptunium, and their order, may be quite different, or they may vanish.", "With spin–orbit coupling a gap in r²SCAN+U is usually too narrow, so it needn't be nearer the real one than the gap without.", "r²SCAN+U can choose the wrong magnetic order, or give one to a crystal that really has none.", "With a U, an order of the f orbitals can distort a crystal far more than it really does."], "values": {"mean_charges_e": {"Rb": 0.92, "Al": 2.6, "Np": 2.91, "O": -1.1}, "charges_of_unlike_sites_e": {"Np1": 2.99, "Np2": 2.88, "O1": -1.09, "O2": -1.1, "O3": -1.14, "O4": -1.07}, "mean_basin_volumes_Å3": {"Rb": 30.4, "Al": 3.2, "Np": 13.8, "O": 16.0}}, "structure": {"cell": {"a": 12.193, "b": 7.754, "c": 7.291, "beta": 119.87}, "sites": [["Rb", "4i", 0.3765, 0, 0.6411], ["Al", "2a", 0, 0, 0], ["Np", "2c", 0, 0, 0.5], ["Np", "4e", 0.25, 0.25, 0], ["O", "4i", 0.0531, 0, 0.2935], ["O", "4i", 0.3289, 0, 0.0614], ["O", "8j", 0.1203, 0.1755, 0.0562], ["O", "8j", 0.1302, 0.1893, 0.6664]], "relaxed_in": "r²SCAN+U (U = 1 eV on Np)", "starting_structure": "a calculated one from the Alexandria database"}, "ground_state": {"method": "r²SCAN+U", "program": "our DFT code", "energy_above_hull_meV_per_atom": 58, "magnetic_order": "antiferromagnetic"}, "notes_on_the_results": {"notes": ["The remaining notes are on the crystal's structure and ground state.", "The crystal's relaxation began in space group R-3m with 18 atoms in the primitive cell, and didn't keep that symmetry."]}, "run_times": {"this_property": ["Our DFT code, r²SCAN+U single point with Bader charges (18 atoms, 5×5×5 k-mesh, spin-polarised): 1.9 min on 16 vCPUs (Intel Xeon)."]}}